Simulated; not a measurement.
{"formula": "Na2Zn2TeO6", "space_group": "C2/m", "property": "effective masses", "method": {"name": "r²SCAN without spin–orbit coupling or phonons, as the bare bands' conductivity masses, averaged over each edge's carriers at 300 K", "program": "The DFT code and BoltzTraP2 26.3.1", "known_error": "We have no test on bands as narrow as its holes', whose masses depend strongly on the functional, and whose real carriers often hop as small polarons, while in our tests the electrons' masses of 12 semiconductors were 8% off HSE06's."}, "notes": ["A carrier's mass is the harmonic mean over directions.", "The distance to the next band is the least at one k-point, among the states within 0.1 eV of the edge.", "Coordinates of k are in the reciprocal axes of the conventional cell.", "The remaining notes are on the crystal's structure and ground state.", "The gap in r²SCAN is typically 20 to 30% too narrow, by our tests."], "values": {"electron_mass_mₑ": 0.41, "electron_masses_by_direction_mₑ": {"along b": 0.37, "at 2° from a": 0.38, "at 2° from the normal to the ab plane": 0.51}, "electron_density_of_states_mass_mₑ": 0.41, "effective_density_of_conduction_states_at_300_K_per_cm3": 6.5e+18, "conduction_bottom_at": "Γ", "distance_to_the_next_conduction_band_eV": 3.62, "hole_mass_mₑ": 3.6, "hole_masses_by_direction_mₑ": {"along b": 1.7, "at 16° from the normal to the bc plane": 5.4, "at 16° from c": 18}, "hole_density_of_states_mass_mₑ": 6.5, "effective_density_of_valence_states_at_300_K_per_cm3": 4.2e+20, "valence_top_at": "zone-boundary point k = (0, 1, 0)", "distance_to_the_next_valence_band_eV": 0.27}, "structure": {"cell": {"a": 5.393, "b": 9.011, "c": 5.789, "beta": 110.18}, "sites": [["Na", "4g", 0, 0.1791, 0], ["Zn", "4h", 0, 0.3362, 0.5], ["Te", "2c", 0, 0, 0.5], ["O", "4i", 0.2326, 0, 0.3078], ["O", "8j", 0.2172, 0.1568, 0.7]], "relaxed_in": "r²SCAN", "starting_structure": "a calculated one, made by putting other elements into a structure from the Materials Project or the Crystallography Open Database and relaxing it with the learned potential PET-OMat"}, "ground_state": {"method": "r²SCAN", "program": "dft", "energy_above_hull_meV_per_atom": 0, "magnetic_order": "none"}, "run_times": {"this_property": ["r²SCAN single point with band energies, 2 runs (11 atoms, 84 k-points): 11 s (bands at 129 k-points) and 15 s (bands at 1 k-point) on 4 vCPUs.", "r²SCAN single point with band energies, 4 runs (11 atoms, 84 k-points): from 7 s (bands at 258 k-points) to 11 s (bands at 320 k-points) on 16 vCPUs, summing to 35 s.", "BoltzTraP2, band interpolation and Boltzmann transport (11 atoms, 4 bands, 646 irreducible k-points): 10 s on 4 vCPUs (Intel Xeon).", "Together these used 12 vCPU-minutes."]}}